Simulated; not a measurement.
{"formula": "Mg3MnCl8", "space_group": "R-3m", "property": "one free layer's structure and bands, and the energy to peel it off the crystal", "method": {"name": "r²SCAN+U+rVV10 (U = 1.7 eV on Mn), with HSE06 for the gap that is marked so", "program": "dft", "known_error": "Layers with moments or a Hubbard U are all but untested against measurement, and in our tests of r²SCAN+rVV10 on others its exfoliation energies lay within the wide scatter of measurements for three crystals and 35% under the one measurement for a fourth, the gaps of 11 monolayers were on average a fifth narrower than tunnelling spectra give on a substrate (which itself narrows them), and the ionisation energies of three dichalcogenides were within 0.15 eV of the usual values on a substrate, so that with the narrow gaps their affinities came out 0.4 to 0.6 eV too large, while wide-gap BN's ionisation energy was 1.5 eV too small. Those tests were all without HSE06."}, "notes": ["The gap is called direct or indirect in the zone of the layer's magnetic cell.", "X lies along the layer's a, and Y along its b.", "The layer's gap and levels depend on the Hubbard U, and on the program: in our tests on three such layers, two programs' gaps differed by 0.03 to 0.5 eV.", "The layer's values leave out spin–orbit coupling.", "The free layer keeps the order of spins that it has within the crystal, and no other was tried.", "The shortest contact between the crystal's layers is Cl–Cl.", "The layer was relaxed with about 14 Å of vacuum between its images, keeping its symmetry, and wasn't tested for distortions or unstable vibrations. Its cell is converged to about 0.3% by its stress, with any steps made between relaxations in fixed cells.", "The space group and the ground state are the bulk crystal's, as are the sizes of the errors in the later notes, though their warnings about the method hold for the layer too.", "The remaining notes are on the crystal's structure and ground state.", "In our tests on five chlorides and bromides, the gap in r²SCAN with a U was up to 1.5 eV too narrow.", "r²SCAN+U+rVV10 can choose the wrong magnetic order, or give one to a crystal that really has none."], "caution": "Some of these results are doubtful; see the notes after them.", "values": {"exfoliation_energy_meV_per_Å2": 11.5, "exfoliation_energy_meV_per_atom": 44, "layer_band_gap_eV": 4.65, "layer_gap_is_direct": null, "layer_least_direct_gap_eV": 4.65, "layer_least_direct_gap_at": "Γ", "layer_band_gap_hse06_eV": 5.54, "layer_ionisation_energy_eV": 7.43, "layer_electron_affinity_eV": 2.79, "layer_magnetic_order": "antiferromagnetic", "layer_thickness_between_outermost_nuclei_Å": 2.76, "layer_strain_when_freed_percent": 0.0, "layer_spacing_in_the_crystal_Å": 5.83, "shortest_contact_between_layers_Å": 3.71}, "structure": {"free_layer": {"layer_group_in_its_standard_setting": "p-3m1", "cell": {"a": 7.282, "b": 12.611, "gamma": 90.0}, "columns": ["element", "x", "y", "height_Å", "moment_within_its_sphere_μB"], "atoms": [["Mg", 0.0, 0.5, 0.0, 0.0], ["Mg", 0.25, 0.25, 0.0, 0.0], ["Mg", 0.25, 0.75, 0.0, 0.0], ["Mg", 0.5, 0.0, 0.0, 0.0], ["Mg", 0.75, 0.25, 0.0, 0.0], ["Mg", 0.75, 0.75, 0.0, 0.0], ["Mn", 0.0, 0.0, 0.0, -4.49], ["Mn", 0.5, 0.5, 0.0, 4.49], ["Cl", 0.0, 0.1688, -1.381, -0.03], ["Cl", 0.2467, 0.4156, -1.381, 0.03], ["Cl", 0.2532, 0.9156, -1.381, -0.03], ["Cl", 0.5, 0.6688, -1.381, 0.03], ["Cl", 0.7468, 0.9156, -1.381, -0.03], ["Cl", 0.7532, 0.4156, -1.381, 0.03], ["Cl", 0.0, 0.6667, -1.366, 0.0], ["Cl", 0.5, 0.1667, -1.366, 0.0], ["Cl", 0.0, 0.3333, 1.366, 0.0], ["Cl", 0.5, 0.8333, 1.366, 0.0], ["Cl", 0.0, 0.8312, 1.381, -0.03], ["Cl", 0.2467, 0.5844, 1.381, 0.03], ["Cl", 0.2532, 0.0844, 1.381, -0.03], ["Cl", 0.5, 0.3312, 1.381, 0.03], ["Cl", 0.7468, 0.0844, 1.381, -0.03], ["Cl", 0.7532, 0.5844, 1.381, 0.03]], "relaxed_in": "r²SCAN+U+rVV10 (U = 1.7 eV on Mn)"}, "bulk_crystal": {"cell": {"a": 7.281, "c": 17.5}, "sites": [["Mg", "9d", 0.5, 0, 0.5], ["Mn", "3b", 0, 0, 0.5], ["Cl", "6c", 0, 0, 0.2448], ["Cl", "18h", 0.1645, 0.8355, 0.088]], "relaxed_in": "r²SCAN+U+rVV10 (U = 1.7 eV on Mn)", "starting_structure": "a calculated one from the Alexandria database"}}, "ground_state": {"method": "r²SCAN+U+rVV10", "program": "dft", "energy_above_hull_meV_per_atom": 1, "magnetic_order": "antiferromagnetic"}, "notes_on_the_results": {"notes": ["The layer's gap comes out indirect, with its valence top at Y and its conduction bottom at Γ, but by under 0.1 eV, too little for the method to settle.", "In HSE06, by the DFT code, at the same positions and without spin–orbit coupling, the layer's gap is 5.54 eV. The crystal's gap in HSE06 is 5.41 eV.", "The cell given is the layer's magnetic one, with 2 times the area of its chemical cell.", "The remaining notes are on the crystal's structure and ground state.", "The crystal's relaxation began in space group C2/m with 12 atoms in the primitive cell, and ended within 0.03 Å of the higher symmetry of space group R-3m.", "The spins lie 7.2 Å or more apart and hardly couple, so they would be paramagnetic at all but the lowest temperatures."]}, "run_times": {"this_property": ["r²SCAN+U+rVV10 single point, 9 runs (24 atoms, spin-polarised): from 10 s (40 k-points) to 19 s (8 k-points, cell with vacuum) on 16 vCPUs, summing to 2.0 min.", "r²SCAN+U+rVV10 relaxation in a fixed cell, 3 runs (24 atoms, 8 k-points, spin-polarised, cell with vacuum): from 23 s (3 steps) to 25 s (4 steps) on 16 vCPUs (AMD EPYC), summing to 73 s.", "r²SCAN+U+rVV10 single point with band energies, 2 runs (24 atoms, 8 k-points, spin-polarised, cell with vacuum): 65 s (bands at 38 k-points) and 72 s (bands at 32 k-points) on 16 vCPUs (AMD EPYC).", "HSE06 single point with band energies (24 atoms, 4 k-points, bands at 4 k-points, spin-polarised, cell with vacuum): 2.2 min on 32 vCPUs (AMD EPYC).", "HSE06 single point with band energies (24 atoms, 12 k-points, bands at 3 k-points, spin-polarised): 45 s on 16 vCPUs (AMD EPYC).", "Together these used 2.8 vCPU-hours."]}}